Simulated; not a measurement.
{"formula": "Ti4SiN2", "space_group": "Cmcm", "property": "optical response and colour of a metal", "method": {"name": "r²SCAN", "program": "dft", "known_error": "In our tests on 21 metals, its reflectance near 633 nm missed the measured one by 4 percentage points in the median, but by 19 to 28 in copper, TiN and AuAl₂, and in an earlier test by 38 in VN."}, "notes": ["The spectrum is that of independent particles, without local fields or spin–orbit coupling. The free electrons' damping isn't calculated, but taken as 0.1 eV. The transitions between bands are smeared by 0.1 eV, and their lifetimes, which would smooth peaks and dips, are left out.", "A reflectance is a flat surface's at normal incidence, and the colour is that of its mirror reflection in daylight. They and ε are means over polarisations. The film is free-standing and has that mean ε, and the sunlight is AM1.5G. The sphere is far smaller than the wavelength, and a value for a range is a mean over photon energy. The dip is the lowest clear local minimum from 390 to 750 nm, and its place is only rough.", "The lowest plasmon is taken as the first energy at which ε₁ rises through zero with an ε₂ under 2, or under 5 if that zero is sharp. The strongest peak of energy loss can lie far higher. Over 8 eV ε₁ often grazes zero, so the plasmon can be many eV wide, and another zero could have counted. Its energy hasn't been tested against measurement."], "structure": {"cell": {"a": 3.149, "b": 10.136, "c": 10.596}, "sites": [["Ti", "4a", 0, 0, 0], ["Ti", "4c", 0, 0.4185, 0.25], ["Ti", "8f", 0, 0.2629, 0.6061], ["Si", "4c", 0, 0.1081, 0.25], ["N", "8f", 0, 0.3652, 0.0615]], "relaxed_in": "r²SCAN", "starting_structure": "a calculated one from the Alexandria database"}, "values": {"unscreened_plasma_energy_of_free_electrons_eV": 3.03, "least_unscreened_plasma_energy_over_polarisations_eV": 2.06, "polarisation_of_plasmon_and_onset": "along a", "lowest_plasmon_eV": 15.93, "interband_onset_eV": null, "reflectance_percent": {"450 nm": 43, "550 nm": 51, "633 nm": 55, "650 nm": 55}, "permittivity_at_633_nm": {"ε1": -1.8, "ε2": 19}, "dip_in_reflectance": {"wavelength_nm": 440, "reflectance_percent": 41}, "interband_ε2": {"0.5 eV": 59, "0.75 eV": 53, "1 eV": 39, "1.25 eV": 32, "1.5 eV": 23, "2 eV": 19, "3 eV": 14, "5 eV": 8.4}, "plasmonic_quality_−ε1/ε2_at_633_nm": 0.09, "colour_CIELAB": {"L*": 77, "a*": 1, "b*": 8, "C*": 8}, "sunlight_absorbed_by_an_opaque_piece_percent": 43, "daylight_through_a_10_nm_film_percent": 28, "width_of_hyperbolic_range_eV": 0.0, "absorption_of_a_small_sphere_in_water_um2_per_um3": {"400 to 700 nm": 16, "700 to 1350 nm": 5.3}, "mean_interband_ε2_from_800_to_2500_nm": 41}, "ground_state": {"method": "r²SCAN", "program": "dft", "energy_above_hull_meV_per_atom": 49, "magnetic_order": "none"}, "notes_on_the_results": {"notes": ["The free electrons' plasma energy is 3.03 eV (3.9 along a, 2.1 along b and 2.9 along c). The plasmon is given for light polarised along a, where the crystal conducts best. That polarisation's ε₁ first rises through zero at 2.26 eV, but with an ε₂ of 14 that is too damped to count as a plasmon. The lowest zero that is sharp, or has little loss, is the plasmon at 15.93 eV.", "For light polarised along a, the ε₂ of the transitions between bands is already over 1 at 0.3 eV, the lowest energy that is looked at, so no onset is given. A clear window, in which it stays under 1 just above the plasmon, is looked for only where the plasmon lies under 5 eV.", "At 633 nm, depending on the polarisation, it reflects 53% along a, 55% along b and 56% along c, a contrast of 3 points.", "The absorption of a small sphere of it in water has no strong, clear peak between 0.5 and 5 eV, but rises to 49 μm² per μm³ by 5 eV. The sphere's plasmon needs ε₁ near −3.5 and a small ε₂.", "From 5.69 eV to 7.25 eV, ε₁ is negative for one polarisation and positive for another, and that is the widest of several such stretches. But to count as hyperbolic it has to be larger in size than ε₂ in both, and no such range is 0.05 eV wide. Within that stretch it comes nearest at 6.84 eV, where ε is 1.3 + 7.7i along a, −1.3 + 6.9i along b and −0.25 + 6.1i along c."]}, "run_times": {"this_property": ["r²SCAN single point with independent-particle optics (14 atoms, 384 k-points, 95 empty bands): 38 min on 4 vCPUs (AMD EPYC)."]}}